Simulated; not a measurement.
{"formula": "Rb2Li2CoO4", "space_group": "P-1", "property": "effective masses", "method": {"name": "r²SCAN+U without spin–orbit coupling or phonons, as the bare bands' conductivity masses, averaged over each edge's carriers at 300 K", "program": "The DFT code and BoltzTraP2 26.3.1"}, "notes": ["A carrier's mass is the harmonic mean over directions.", "The distance to the next band is the least at one k-point, among the states within 0.1 eV of the edge.", "The moments are held in their order, which a real crystal may have lost at 300 K. Another order, even of nearly the same energy, can halve or double a heavy mass.", "Values are capped at 50 mₑ. A heavier mass is only rough, and the interpolation's noise can make it far too light.", "These masses can depend strongly on the U, and with the same U two codes differed by a quarter in one of our tests. Real carriers in such a crystal may hop as small polarons, which are left out.", "Coordinates of k are in the reciprocal axes of the conventional cell.", "The remaining notes are on the crystal's structure and ground state.", "In our tests on oxides, the gap in r²SCAN with a U missed measured ones by 0.5 eV on average, and was about as often too wide as too narrow.", "r²SCAN+U can choose the wrong magnetic order, or give one to a crystal that really has none."], "caution": "Some of these results are doubtful; see the notes after them.", "structure": {"cell": {"a": 5.609, "b": 5.724, "c": 8.783, "alpha": 83.68, "beta": 73.17, "gamma": 85.38}, "sites": [["Rb", "2i", 0.017, 0.1485, 0.2764], ["Rb", "2i", 0.2811, 0.7187, 0.0266], ["Li", "2i", 0.1977, 0.5899, 0.4207], ["Li", "2i", 0.4171, 0.1859, 0.4459], ["Co", "2i", 0.3586, 0.3151, 0.7243], ["O", "2i", 0.1285, 0.3582, 0.6124], ["O", "2i", 0.2335, 0.2015, 0.924], ["O", "2i", 0.3903, 0.8681, 0.3986], ["O", "2i", 0.4807, 0.4246, 0.2759]], "relaxed_in": "r²SCAN+U (U = 2.3 eV on Co)", "starting_structure": "a guess, made by putting other elements into another crystal's structure, and relaxing or resizing it with learned potentials"}, "values": {"electron_mass_mₑ": "over 50", "electron_masses_by_direction_mₑ": {"at 2° from b": 27, "at 5° from the normal to the bc plane": "over 50", "at 8° from c": "over 50"}, "electron_density_of_states_mass_mₑ": 26, "effective_density_of_conduction_states_at_300_K_per_cm3": 3.2e+21, "conduction_bottom_at": "zone-boundary point k = (0, 0, 0.5)", "distance_to_the_next_conduction_band_of_its_spin_eV": 0.06, "hole_mass_mₑ": 10, "hole_masses_by_direction_mₑ": {"along b": 3.5, "at 9° from a": "over 50", "at 8° from the normal to the ab plane": "over 50"}, "hole_density_of_states_mass_mₑ": 12, "effective_density_of_valence_states_at_300_K_per_cm3": 1.1e+21, "valence_top_at": "zone-boundary point k = (0, 0, 0.5)", "distance_to_the_next_valence_band_of_its_spin_eV": 0.07}, "ground_state": {"method": "r²SCAN+U", "program": "dft", "energy_above_hull_meV_per_atom": 0, "magnetic_order": "antiferromagnetic", "kind_of_order_is_decided_in_this_method": false}, "notes_on_the_results": {"notes": ["Electrons, whose edge lies at the zone-boundary point k = (0, 0, 0.5): 27.1 mₑ at 2° from b, 250 at 5° from the normal to the bc plane and 650 at 8° from c, with a harmonic mean of 71. Their density-of-states mass, with all bands and valleys, is 25.6 mₑ. At the edge's own wavevector, the next band of its spin lies 0.10 eV higher. Among the states within 0.1 eV of the edge, that vertical distance falls to about 0.06 eV.", "Holes, whose edge lies at the zone-boundary point k = (0, 0, 0.5): 3.54 mₑ along b, 140 at 9° from a and 230 at 8° from the normal to the ab plane, with a harmonic mean of 10.2. Their density-of-states mass, with all bands and valleys, is 12.4 mₑ. At the edge's own wavevector, the next band of its spin lies 0.16 eV lower. Among the states within 0.1 eV of the edge, that vertical distance falls to about 0.07 eV.", "The gap of these bands, 1.93 eV, is well under HSE06's, 3.25, but HSE06 can overstate the gaps of such compounds, so either may be the nearer."], "on_the_method": {"known_error": "We have no test on magnets or on bands as narrow as its electrons' and holes', whose masses depend strongly on the functional and the U, and whose real carriers often hop as small polarons."}}, "run_times": {"this_property": ["r²SCAN+U single point with band energies, 5 runs (18 atoms, 168 k-points, spin-polarised): from 33 s (bands at 1 k-point) to 2.7 min (bands at 320 k-points) on 16 vCPUs, summing to 7.1 min.", "BoltzTraP2, band interpolation and Boltzmann transport (18 atoms, 14 bands, 353 irreducible k-points): 6 s on 4 vCPUs (AMD EPYC).", "Together these used 1.9 vCPU-hours."]}}